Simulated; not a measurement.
{"formula": "C5H3ClCuN2O2", "space_group": "Pc", "property": "magnetic ground state among collinear orders", "method": {"name": "r²SCAN+rVV10", "program": "dft", "known_error": "On insulators without a U in our tests, it told rightly whether a magnet has a net moment or is an antiferromagnet in 124 of 135, missed measured ordered moments by 0.4 μB on average, and gave an order to 9 of 22 that really have none. Its competing phases and elements may have used any of our builds. Put on one zero, their energies agreed within 0.13 meV per atom in nine of ten, but about one magnetic run in fifty ended in another state."}, "notes": ["The moments are spins alone, and a site's is that within a sphere whose radius is about 0.4 of its atom's shortest bond.", "A label such as Cu1 counts that element's sites, in the structure's order.", "Another structure of this formula may hold other molecules, as an isomer does, and then isn't a form of the same compound.", "r²SCAN binds monovalent Cu in oxides too weakly against divalent Cu and the metal, by about 0.1 eV for each Cu atom in our test against measurement. So it makes Cu₂O unstable against CuO and Cu, though the real one is stable. r²SCAN binds monovalent Cu in halides too weakly against divalent Cu and the metal, by 0.3 to 0.5 eV for each Cu atom in our tests against measurement. So it makes the real CuCl, CuBr and CuI unstable, and halides with less Cu too stable.", "Without a U, the gap in r²SCAN+rVV10 of a compound with moments on an open d shell can be several times too narrow."], "caution": "Some of these results are doubtful; see the notes after them.", "values": {"magnetic_order": "antiferromagnetic", "kind_of_order_is_decided_in_this_method": false, "net_moment_μB_per_formula_unit": 0.0, "site_moments_μB": {"Cu1": [0.63, -0.63], "Cu2": [0.64, -0.64], "O1": [0.06, -0.06], "O4": [0.06, -0.06], "N1": [0.06, -0.06], "N2": [0.05, -0.05], "N3": [0.06, -0.06], "N4": [0.05, -0.05], "Cl1": [0.08, -0.08], "Cl2": [0.08, -0.08]}, "list_of_orders": [{"order": "the ground state's order (spins opposed in all of the Cu1–Cu2 pairs at 4.67 Å, all at 5.46 Å, none at 5.98 Å and none at 6.20 Å)", "energy_meV_per_magnetic_atom": -0.4}, {"order": "spins opposed in all of the Cu1–Cu2 pairs at 4.67 Å, all at 5.46 Å, none at 5.98 Å and all at 6.20 Å", "energy_meV_per_magnetic_atom": -0.2}, {"order": "spins opposed in all of the Cu1–Cu2 pairs at 4.67 Å, all at 5.46 Å, all at 5.98 Å and none at 6.20 Å", "energy_meV_per_magnetic_atom": -0.1}, {"order": "spins opposed in all of the Cu1–Cu2 pairs at 4.67 Å, none at 5.46 Å, all at 5.98 Å and none at 6.20 Å", "energy_meV_per_magnetic_atom": -0.1}, {"order": "parallel spins", "energy_meV_per_magnetic_atom": 0}]}, "structure": {"cell": {"a": 6.897, "b": 10.375, "c": 9.583, "beta": 107.2}, "sites": [["Cu", "2a", 0, 0.2078, 0], ["Cu", "2a", 0.4452, 0.2798, 0.4653], ["C", "2a", 0.0453, 0.2732, 0.7296], ["C", "2a", 0.1249, 0.2929, 0.6149], ["C", "2a", 0.33, 0.1624, 0.8559], ["C", "2a", 0.4089, 0.1804, 0.739], ["C", "2a", 0.6079, 0.3711, 0.2204], ["C", "2a", 0.6921, 0.0766, 0.4354], ["C", "2a", 0.7117, 0.1755, 0.327], ["C", "2a", 0.7265, 0.3507, 0.1271], ["C", "2a", 0.8307, 0.1558, 0.2361], ["C", "2a", 0.8438, 0.3241, 0.7316], ["O", "2a", 0.5815, 0.1102, 0.5149], ["O", "2a", 0.7285, 0.3726, 0.6197], ["O", "2a", 0.7776, 0.0287, 0.9391], ["O", "2a", 0.8057, 0.3118, 0.8535], ["N", "2a", 0.1492, 0.2095, 0.8503], ["N", "2a", 0.3082, 0.2468, 0.6205], ["N", "2a", 0.6021, 0.2831, 0.3196], ["N", "2a", 0.8382, 0.2443, 0.1367], ["H", "2a", 0.0448, 0.3491, 0.5202], ["H", "2a", 0.4117, 0.1087, 0.9523], ["H", "2a", 0.5536, 0.1397, 0.7419], ["H", "2a", 0.5173, 0.4572, 0.2135], ["H", "2a", 0.7295, 0.4204, 0.0443], ["H", "2a", 0.9195, 0.069, 0.2427], ["Cl", "2a", 0.2389, 0.0991, 0.1644], ["Cl", "2a", 0.2608, 0.4553, 0.3769]], "relaxed_in": "r²SCAN+rVV10", "starting_structure": "a measured one from the Crystallography Open Database"}, "ground_state": {"method": "r²SCAN+rVV10", "program": "dft", "energy_above_hull_meV_per_atom": 222}, "notes_on_the_results": {"notes": ["By their coarse meshes of k-points, the list's energies can be several meV off.", "The lowest orders that were compared lie within 1 meV per magnetic atom of each other, so in this method the crystal would order only below about 10 K, if at all, unless other pairs of spins couple more strongly.", "Another structure of this formula, a measured one (COD 4305661) in space group Pbcm, lies 22 meV per atom below the crystal.", "The magnetic order is undecided, since the lowest states are too close to rank with confidence. One of them has a net moment of 0.5 μB per formula unit, and the values are for another. Spins are opposed in all of the Cu1–Cu2 pairs at 4.67 Å and in all at 5.46 Å. The spins form alternating (001) layers, 4.6 Å apart.", "This is the lowest state found from 19 collinear starts. The list's distances and energies, per Cu, are from rougher runs with fewer k-points, on the structure relaxed from parallel spins. With the full k-points, and relaxed only where that promised a gain, this state lies 0.4 meV per Cu below parallel spins. Relaxing this order promised next to no gain, so its structure is the one to which the parallel start relaxed. The gap depends on the order: in r²SCAN+rVV10 and on the same k-points, another state, with a net moment of 0.5 μB per formula unit, has a gap that is 0.06 eV narrower. The list leaves out further states, from −0.1 up."]}}